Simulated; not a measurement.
{"formula": "CaSn2Se4", "space_group": "Cmcm", "property": "orbital make-up of the electronic states", "method": {"name": "r²SCAN+rVV10, with Löwdin's projections of the states", "program": "our DFT code", "known_error": "In our tests on 61 crystals, our DFT code and VASP agreed within 0.05 eV on a centre and 1 point on a share nine times in ten, but another choice of orbitals often changes a share by 10 to 60% of itself, and typically moves a centre by 0.1 eV, or by 0.3 for an early metal's d and 0.7 for a metal's p."}, "notes": ["Our DFT code projects the states on free atoms' orbitals, made orthogonal by Löwdin's method, and our own script averages over energy, so counts and shares are approximate.", "A shell's centre is the mean energy of the middle 80% of its filled states, over all its element's atoms, and its marks are the means around their 10% and 90% points. Its count includes its share of the bonds, so a formally empty shell has one too.", "Energies are from the Fermi level, and states are counted down to −17 eV. A shell may have gaps between its marks, so its centre is a mean and needn't be a level. Weight in a distant band can pull a mark far out, and the centre too.", "Densities of states are of both spins, and are converged to about 5%, except beside narrow peaks and in dips. Those at the Fermi level are averaged over about 0.1 eV, so beside a steep edge they take in its tail.", "The rest of the states lies in shells that aren't named, such as most elements' outer s, or in no orbital, as between the atoms. Most metals' empty p shells aren't projected on, so their neighbours' counts and shares take in part of that weight.", "The empty d shell of Ca is projected on for the shares, and not for the counts.", "The d shell of Ca is wide enough to take in part of the neighbours' states, so its weight at the Fermi level can be too high.", "These states are calculated without spin–orbit coupling, which would split Se 4p and Sn 5p."], "structure": {"cell": {"a": 4.026, "b": 13.071, "c": 13.801}, "sites": [["Ca", "4c", 0, 0.113, 0.25], ["Sn", "8f", 0, 0.3686, 0.0698], ["Se", "4a", 0, 0, 0], ["Se", "4c", 0, 0.4538, 0.25], ["Se", "8f", 0, 0.2729, 0.6163]], "relaxed_in": "r²SCAN+rVV10", "starting_structure": "a calculated one from the Alexandria database"}, "values": {"filled_shells": {"Sn 5s": {"electrons_per_atom": 1.6, "centre_eV": -6.92, "lower_mark_eV": -11.6, "upper_mark_eV": -0.9}, "Sn 5p": {"electrons_per_atom": 1.9, "centre_eV": null, "lower_mark_eV": null, "upper_mark_eV": -2.4}, "Se 4p": {"electrons_per_atom": 4.7, "centre_eV": -3.04, "lower_mark_eV": -6.0, "upper_mark_eV": -1.4}}, "states_at_the_fermi_level_per_eV_per_atom": 0.25, "mean_states_per_eV_per_atom_in_ranges_from_the_fermi_level": {"−1.5 to 0 eV": 0.25, "−0.3 to 0 eV": 0.28, "0 to 0.3 eV": 0.38, "0 to 1.5 eV": 0.19}, "shares_at_the_fermi_level_percent": {"Se 4p": 54, "Sn 5s": 30, "Sn 5p": 6, "Ca 3d": 5, "the rest": 6}, "states_at_the_fermi_level_per_eV_per_atom_of_its_element": {"Ca 3d": 0.086, "Sn 5s": 0.26, "Sn 5p": 0.051, "Se 4p": 0.24}}, "ground_state": {"method": "r²SCAN+rVV10", "program": "our DFT code", "energy_above_hull_meV_per_atom": 84, "magnetic_order": "none"}, "notes_on_the_results": {"notes": ["Part of Sn 5p lies far down, among the s bands, which pull its lower mark down to −13.6 eV, and can pull its centre too, which comes out at −5.63 eV, so neither is given as a value.", "Within 1.5 eV of the Fermi level the density of states, per eV and atom and averaged over about 0.1 eV, is highest (0.60) at the lower end of that range. Unaveraged, it is under 0.002, as in a gap or a very light band, from about +1.02 to +1.42 eV."]}, "run_times": {"this_property": ["Our DFT code, r²SCAN+rVV10 single point with density of states, 2 runs (14 atoms, 243 k-points, 1,445-point k-mesh for the density of states): 54 to 63 s each on 16 vCPUs.", "Of these, the runs added for the analysis of the shells (methods run: r²SCAN+rVV10) used 14 vCPU-minutes.", "Of these, the runs added for the analysis of the Fermi level (methods run: r²SCAN+rVV10) used 17 vCPU-minutes.", "A calculation may also rest on runs that weren't added for it."]}}